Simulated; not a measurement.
{"formula": "SrSn4(PO4)6", "space_group": "R-3", "property": "relaxed structure and formation energy", "method": {"name": "r²SCAN", "program": "dft", "known_error": "On oxides and halides in our tests, it missed measured formation enthalpies by 0.07 eV per atom and volumes by 1% on average. Its competing phases and elements may have used one too. Put on one zero, their energies agreed within 0.13 meV per atom in nine of ten, but about one magnetic run in fifty ended in another state."}, "notes": ["A learned potential took the relaxation's first steps, and DFT finished it. No distortion of lower symmetry was looked for, except any that an order of spins or orbitals brings, so the crystal may be unstable against one.", "The values with spin–orbit coupling rest on a further run, with no atom moved. All the others leave it out.", "The hull is built from a list of measured and predicted phases of these elements, in the same method. Most of those were relaxed by a learned potential and then loosely by DFT, which in a few left the potential's cell as it was.", "A label such as Sn1 counts that element's sites, in the structure's order.", "Our list of phases has no other structure of this formula, so none was compared.", "The gap in r²SCAN is typically 20 to 30% too narrow, by our tests."], "values": {"formation_energy_eV_per_atom": -2.339, "energy_above_hull_meV_per_atom": 0, "cohesive_energy_eV_per_atom": 5.29, "band_gap_eV": 4.62, "gap_is_direct": true, "least_direct_gap_eV": 4.62, "density_g_per_cm3": 4.02, "volume_Å3_per_atom": 13.36, "magnetic_order": "none", "formation_energy_with_spin_orbit_eV_per_atom": -2.336, "band_gap_with_spin_orbit_eV": 4.62, "least_direct_gap_with_spin_orbit_eV": 4.62, "dimensions_of_bonding": 3, "is_polar": false, "nearest_neighbours_Å": {"P–O": 1.52, "Sn–O": 2.0, "Sr–O": 2.58}, "neighbours": {"Sr": "12 O (6 at 2.58 and 6 at 3.24 Å)", "Sn1 and Sn2": "6 O at 2.00 to 2.07 Å [SnO₆ octahedron, angles 80 to 99°]", "P": "4 O (2 at 1.52, 1 at 1.54 and 1 at 1.55 Å)", "O1 and O3": "1 P at 1.52 Å and 1 Sn at 2.00 to 2.02 Å (P–O–Sn 143 to 151°)", "O2": "1 P at 1.55 Å, 1 Sn at 2.07 Å (P–O–Sn 135°) and 1 Sr at 2.58 Å", "O4": "1 P at 1.54 Å, 1 Sn at 2.06 Å (P–O–Sn 134°) and 1 Sr at 3.24 Å"}, "shortest_distances_of_other_pairs_Å": {"Sr–Sn": 3.45, "Sr–P": 3.54}, "lowest_mixture_of_other_formulas": [{"formula": "SnP2O7", "space_group": "P-1", "share_of_atoms": 0.571, "formation_energy_eV_per_atom": -2.238, "structure_is_from": "the Materials Project"}, {"formula": "SrSn(PO4)2", "space_group": "C2/c", "share_of_atoms": 0.343, "formation_energy_eV_per_atom": -2.579, "structure_is_from": "the Materials Project"}, {"formula": "SnO2", "space_group": "P4_2/mnm", "share_of_atoms": 0.086, "formation_energy_eV_per_atom": -1.869, "structure_is_from": "the Materials Project"}], "energy_above_that_mixture_meV_per_atom": -15}, "structure": {"cell": {"a": 8.338, "c": 23.307}, "sites": [["Sr", "3a", 0, 0, 0], ["Sn", "6c", 0, 0, 0.1481], ["Sn", "6c", 0, 0, 0.3493], ["P", "18f", 0.0011, 0.2901, 0.7488], ["O", "18f", 0.009, 0.8023, 0.194], ["O", "18f", 0.0349, 0.2001, 0.0889], ["O", "18f", 0.0846, 0.2255, 0.3994], ["O", "18f", 0.0895, 0.2326, 0.7007]], "relaxed_in": "r²SCAN", "before_relaxation": {"source": "a guess, made by putting other elements into another crystal's structure, and relaxing or resizing it with learned potentials", "space_group": "R-3", "cell": {"a": 8.358, "c": 23.211}, "sites": [["Sr", "3a", 0, 0, 0], ["Sn", "6c", 0, 0, 0.1478], ["Sn", "6c", 0, 0, 0.3497], ["P", "18f", 0.0013, 0.2902, 0.7488], ["O", "18f", 0.006, 0.8007, 0.1937], ["O", "18f", 0.0351, 0.2004, 0.0884], ["O", "18f", 0.0851, 0.2256, 0.4001], ["O", "18f", 0.0888, 0.2326, 0.7003]]}}, "notes_on_the_results": {"notes": ["Through its 12 O, Sr shares faces with 2 Sn, edges with 6 P, and corners with 6 Sn. Through its 6 O, Sn1 shares a face with 1 Sr, and corners with 6 P. Through its 6 O, Sn2 shares corners with 3 Sr and 6 P. Through its 4 O, P shares an edge with 1 Sr, and corners with 4 Sn.", "The formation energy is relative to fcc Sr (ferromagnetic in r²SCAN, unlike the real metal; the moments lower that metal by about 8 meV per Sr atom), grey Sn, black P (measured enthalpies usually start from red P or else from white P, which lies higher) and O₂ molecules.", "The relaxed crystal is itself among the listed phases, one built by analogy with a form of CaSn₄P₆O₂₄.", "No moments survive from a start with parallel spins.", "The band gap is direct, at Γ."]}, "run_times": {"relaxation_and_ground_state": ["The learned potential PET-MAD, first guess at the structure, which DFT may not use (35 atoms): 21 s on 4 vCPUs (AMD EPYC).", "r²SCAN single point, 2 runs (35 atoms): 8 s (25 k-points, spin-polarised) and 14 s (98 k-points) on 16 vCPUs (AMD EPYC).", "r²SCAN single point (35 atoms, 16 k-points): 11 s on 4 vCPUs (AMD EPYC).", "r²SCAN relaxation (35 atoms, 25 k-points, 5 steps): 8 s on 16 vCPUs (AMD EPYC).", "r²SCAN single point with band energies, 2 runs (35 atoms, 25 k-points): 14 s (bands at 17 k-points) and 20 s (bands at 43 k-points) on 16 vCPUs (AMD EPYC).", "r²SCAN+SOC single point with band energies (35 atoms, 16 k-points, bands at 10 k-points): 20 s on 16 vCPUs (AMD EPYC).", "Together these used 25 vCPU-minutes."]}}